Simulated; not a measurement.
{"formula": "Ni2VSn", "space_group": "C2/m", "property": "a calculation that gave no result", "of": {"calculation": "the vibrations' shifts with pressure"}, "method": {"name": "the vibrations' shifts with pressure, for the crystal as relaxed in r²SCAN", "program": "dft"}, "notes": ["The remaining notes are on the crystal's structure and ground state.", "r²SCAN can give a metal moments that are too large, or that the real one lacks, and can choose the wrong order."], "structure": {"cell": {"a": 7.55, "b": 4.149, "c": 7.574, "beta": 113.27}, "sites": [["Ni", "4i", 0.1224, 0, 0.3716], ["Ni", "4i", 0.3746, 0, 0.1251], ["V", "4i", 0.2513, 0, 0.7503], ["Sn", "2a", 0, 0, 0], ["Sn", "2d", 0, 0.5, 0.5]], "relaxed_in": "r²SCAN", "starting_structure": "a measured one from the Crystallography Open Database"}, "ground_state": {"method": "r²SCAN", "program": "dft", "energy_above_hull_meV_per_atom": 84, "magnetic_order": "antiferromagnetic"}, "notes_on_the_results": {"notes": ["The force constants of the relaxed, squeezed and stretched cells couldn't all be had. The electrons, or their response, did not reach self-consistency.", "The remaining notes are on the crystal's structure and ground state.", "The crystal's structure is within 0.1 Å of space group I4/mmm.", "The crystal's relaxation began in space group Fm-3m with 4 atoms in the primitive cell, and didn't keep that symmetry."]}, "run_times": {"this_calculation": ["r²SCAN relaxation in a fixed cell, 7 runs (16 atoms, 432 k-points, spin-polarised): from 32 s (1 step) to 77 s (4 steps) on 16 vCPUs (AMD EPYC), summing to 6.0 min.", "r²SCAN finite-difference Γ-point phonons with their ground state, with its SCF unconverged, 3 runs (16 atoms, 432 k-points, spin-polarised): 3.5 to 7.2 min each on 16 vCPUs (AMD EPYC), summing to 14 min.", "Together these used 5.5 vCPU-hours."]}}